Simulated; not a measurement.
{"formula": "Cu2HgSiTeS3", "space_group": "Cm", "property": "phonon spectrum", "method": {"name": "harmonic phonons by finite displacements in r²SCAN", "program": "The DFT code for the forces and phonopy 4.13 for the dynamical matrices, with our own scripts for the force constants, their interpolation and the sums", "known_error": "In our tests of r²SCAN on insulators without moments, the highest optical frequency at Γ, without any longitudinal shift, was typically 1.3% from the measured one (91 crystals) and the entropy at 298 K 1.2% (62), with nine in ten within about 6 and 4%, but one soft polar mode was 30% too low. Those tests had phonopy's usual interpolation, and not this one, which hasn't been tested against measurement. It's least sure for the softest sound waves, which it can make too stiff or too soft, and so for the displacements, above all in layers, chains or molecules."}, "notes": ["The force constants are from frozen waves at 6 distinct wavevectors, on a superlattice that is at least 11 Å across.", "The LO–TO splitting is from Born charges and ε∞ found by perturbation theory with r²SCAN.", "The optical frequencies at Γ are without the shift of the longitudinal modes.", "The sums over the modes are given whether or not the crystal survives to each temperature, and leave out anharmonicity and thermal expansion.", "An instability between the calculated wavevectors could be missed, as could a weak one to a uniform strain.", "The Debye temperature is that of a Debye spectrum with the same mean frequency, and can lie far from the usual one, which rests on the sound waves.", "Wavevectors q are in the reciprocal axes of the conventional cell. After ≡ comes the shortest equivalent one.", "The values leave out spin–orbit coupling.", "The remaining notes are on the crystal's structure and ground state.", "r²SCAN puts Cu's and Ag's filled d levels too high, so such a compound's gap is typically 0.6 to 1.1 eV too narrow, and can close."], "values": {"has_imaginary_modes": false, "highest_frequency_cm-1": 497, "optical_frequencies_at_gamma_cm-1": [30, 46, 54, 75, 102, 107, 135, 140, 145, 169, 185, 234, 239, 255, 262, 265, 277, 316, 406, 463, 481], "highest_longitudinal_frequency_at_gamma_cm-1": 497, "frequencies_at_zone_boundary_cm-1": {"q = (0, 0, 1/2)": [24, 38, 42, 56, 65, 67, 91, 103, 110, 135, 154, 154, 178, 185, 218, 237, 254, 256, 261, 277, 315, 413, 471, 496], "q = (1, 0, 0) ≡ (0, 1, 0)": [29, 37, 40, 48, 60, 71, 85, 90, 123, 133, 154, 154, 161, 183, 223, 247, 248, 260, 266, 280, 318, 422, 465, 497], "q = (1, 0, 1/2)": [30, 38, 40, 45, 64, 72, 84, 92, 121, 138, 154, 156, 173, 192, 210, 238, 241, 259, 270, 277, 322, 414, 478, 494], "q = (1/2, 1/2, 0)": [34, 35, 50, 61, 72, 78, 89, 99, 107, 135, 147, 151, 168, 183, 217, 243, 250, 264, 271, 274, 317, 419, 477, 480], "q = (1/2, 1/2, 1/2)": [34, 35, 49, 62, 68, 77, 91, 94, 113, 134, 140, 156, 169, 191, 215, 248, 251, 264, 268, 274, 311, 416, 472, 486]}, "dispersion_cm-1": {"(ζ, 0, 0)": {"ζ = 0": [0, 0, 0, 30, 48, 54, 75, 102, 107, 137, 140, 147, 169, 185, 234, 245, 255, 264, 266, 277, 319, 422, 463, 481], "ζ = 1/4*": [20, 25, 35, 43, 59, 67, 75, 101, 103, 139, 146, 147, 170, 184, 229, 240, 254, 264, 267, 275, 319, 423, 466, 481], "ζ = 1/2*": [26, 34, 46, 52, 73, 75, 94, 94, 103, 140, 146, 153, 170, 183, 222, 239, 250, 262, 271, 272, 319, 424, 470, 483], "ζ = 3/4*": [29, 36, 48, 48, 66, 77, 87, 89, 118, 136, 151, 155, 165, 183, 221, 245, 247, 260, 268, 276, 319, 422, 468, 492], "ζ = 1": [29, 37, 40, 48, 60, 71, 85, 90, 123, 133, 154, 154, 161, 183, 223, 247, 248, 260, 266, 280, 318, 422, 465, 497]}, "(0, ζ, 0)": {"ζ = 0": [0, 0, 0, 37, 46, 54, 75, 102, 107, 135, 145, 155, 172, 185, 237, 239, 257, 262, 265, 277, 316, 406, 481, 491], "ζ = 1/4*": [20, 26, 35, 46, 48, 58, 75, 99, 107, 135, 148, 154, 170, 184, 228, 243, 256, 264, 268, 277, 316, 408, 480, 490], "ζ = 1/2*": [34, 36, 37, 49, 65, 72, 83, 89, 109, 134, 152, 153, 165, 182, 220, 244, 254, 266, 270, 278, 316, 413, 477, 488], "ζ = 3/4*": [32, 38, 39, 54, 58, 76, 83, 90, 118, 134, 152, 154, 162, 182, 221, 245, 251, 263, 268, 279, 317, 419, 470, 493], "ζ = 1": [29, 37, 40, 48, 60, 71, 85, 90, 123, 133, 154, 154, 161, 183, 223, 247, 248, 260, 266, 280, 318, 422, 465, 497]}, "(0, 0, ζ)": {"ζ = 0": [0, 0, 0, 30, 46, 56, 75, 102, 107, 137, 140, 148, 169, 186, 234, 241, 255, 262, 268, 277, 317, 407, 463, 493], "ζ = 1/8*": [14, 18, 28, 34, 48, 59, 74, 101, 106, 137, 143, 149, 170, 186, 232, 241, 255, 261, 267, 277, 317, 408, 464, 494], "ζ = 1/4*": [21, 31, 40, 44, 54, 71, 76, 100, 105, 137, 149, 151, 172, 186, 226, 239, 255, 259, 265, 277, 316, 410, 467, 494], "ζ = 3/8*": [23, 37, 41, 53, 61, 69, 90, 104, 104, 136, 153, 153, 175, 185, 220, 238, 254, 257, 262, 277, 315, 412, 470, 495], "ζ = 1/2": [24, 38, 42, 56, 65, 67, 91, 103, 110, 135, 154, 154, 178, 185, 218, 237, 254, 256, 261, 277, 315, 413, 471, 496]}}, "density_of_states": {"bin_width_cm-1": 25, "percent_of_modes": [1, 13, 10, 9, 5, 7, 9, 4, 4, 6, 13, 2, 4, 0, 0, 0, 4, 0, 3, 6]}, "mean_frequency_cm-1": 192, "mean_frequency_by_element_cm-1": {"Cu": 109, "Hg": 57, "Si": 357, "Te": 125, "S": 259}, "debye_temperature_of_the_mean_frequency_K": 368, "widest_gap_cm-1": 84, "branch_groups": [{"branches": 9, "range_cm-1": [0, 123], "kinetic_energy_percent": {"Cu": 47, "Hg": 29, "Te": 14}}, {"branches": 5, "range_cm-1": [133, 192], "kinetic_energy_percent": {"Te": 31, "Cu": 28, "S": 25, "Si": 10}}, {"branches": 6, "range_cm-1": [210, 280], "kinetic_energy_percent": {"S": 86}}, {"branches": 1, "range_cm-1": [311, 322], "kinetic_energy_percent": {"S": 71, "Si": 23}}, {"branches": 1, "range_cm-1": [406, 424], "kinetic_energy_percent": {"Si": 58, "S": 40}}, {"branches": 2, "range_cm-1": [463, 497], "kinetic_energy_percent": {"Si": 62, "S": 38}}], "zero_point_energy_meV_per_atom": 35.6, "vibrational_free_energy_meV_per_atom": {"50 K": 34, "100 K": 29, "200 K": 8, "298 K": -23, "600 K": -161, "1000 K": -403}, "vibrational_entropy_J_per_K_mol_atoms": {"50 K": 6.0, "100 K": 13.9, "200 K": 26.3, "298 K": 35.0, "600 K": 51.5, "1000 K": 64.1}, "isochoric_heat_capacity_J_per_K_mol_atoms": {"50 K": 8.3, "100 K": 14.7, "200 K": 20.6, "298 K": 22.7, "600 K": 24.3, "1000 K": 24.7}, "isochoric_specific_heat_at_298_K_J_per_g_K": 0.313, "mean_on_site_force_constant_N_per_m": {"Cu": 55, "Hg": 65, "Si": 243, "Te": 150, "S": 145}, "rms_displacement_along_one_axis_at_298_K_Å": {"Cu": 0.133, "Hg": 0.156, "Si": 0.089, "Te": 0.1, "S": 0.101}, "rms_displacement_along_one_axis_at_0_K_Å": {"Cu": 0.055, "Hg": 0.045, "Si": 0.048, "Te": 0.038, "S": 0.051}, "rms_displacement_by_axis_at_298_K_Å": {"Cu": {"a": 0.132, "b": 0.132, "c": 0.133}, "Hg": {"a": 0.12, "b": 0.185, "c": 0.138}, "Si": {"a": 0.088, "b": 0.092, "c": 0.088}, "Te": {"a": 0.095, "b": 0.106, "c": 0.106}, "S": {"a": 0.099, "b": 0.102, "c": 0.097}}}, "structure": {"cell": {"a": 8.026, "b": 7.975, "c": 6.559, "beta": 125.86}, "sites": [["Cu", "4b", 0, 0.2242, 0], ["Hg", "2a", 0.4974, 0, 0.4831], ["Si", "2a", 0.9566, 0, 0.454], ["Te", "2a", 0.341, 0, 0.7563], ["S", "2a", 0.8876, 0, 0.7272], ["S", "4b", 0.348, 0.2834, 0.2122]], "relaxed_in": "r²SCAN", "starting_structure": "a calculated one from the Open Quantum Materials Database"}, "ground_state": {"method": "r²SCAN", "program": "dft", "energy_above_hull_meV_per_atom": 91, "magnetic_order": "none"}, "notes_on_the_results": {"notes": ["For the interpolation, each force constant, apart from the dipoles' part, which is summed by Ewald's method, is shared among its pair's periodic images, with weights that fall as the seventh power of their distance, and the shares are then adjusted to meet Born and Huang's conditions of rotational invariance and zero stress. That leaves the modes at the superlattice's own wavevectors as they were calculated.", "The zone's boundary is listed only where a wave doubles the cell. The softest mode there has 87% of its kinetic energy on Hg, and moves the atoms mostly along b. Hg moves furthest.", "The dispersion's lines are in the reciprocal axes of the conventional cell, and run from Γ up to the wave that doubles the primitive cell. A point with * is interpolated, which is least sure for the lowest branches, and can make a real mode imaginary, or an imaginary one real. At ζ = 0 the longitudinal modes have their shift for that direction."]}, "run_times": {"this_property": ["r²SCAN single point, 121 runs: from 14 s (8 atoms, 360 k-points) to 41 s (16 atoms, 180 k-points) on 16 vCPUs, summing to 57 min.", "r²SCAN DFPT permittivity and Born charges with their ground state (8 atoms, 245 k-points, further k-points of its own for the field's response): 1.7 min on 16 vCPUs (AMD EPYC).", "phonopy, phonon spectrum and thermal properties from given force constants (8 atoms): 3 s on 4 vCPUs (AMD EPYC).", "phonopy, phonon spectrum and thermal properties from given force constants (8 atoms): 13 s on 1 vCPU (Intel Xeon).", "phonopy, phonon density of states from given force constants (8 atoms): 5 s on 1 vCPU (Intel Xeon).", "phonopy, phonon dispersion from given force constants (8 atoms): 1 s on 1 vCPU (Intel Xeon).", "Together these used 16 vCPU-hours."]}}